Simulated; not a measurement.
{"material": "amorphous SiO₂/largely crystalline HfO₂ with an oxide layer of 50% Eu and 50% Rb", "family": "dipole layers between amorphous silica and largely crystalline hafnia", "design": {"dopant": "Eu", "codopant": "Rb", "share": 50}, "added_cations_1e14_per_cm2": {"Eu": 3.63, "Rb": 3.63}, "method": "Learned potentials made this structure. NEP89 quenched the two films, and PET-MAD relaxed them, and then, with every mass set to 25 u, melted the middle of the stack at 5000 K, held it at 3200 K for 4.5 ps, cooled it to 1400 K in 9 ps and then to 100 K, and relaxed it. r²SCAN in VASP at 420 eV (PAW, Γ point, dipole correction) then relaxed it for up to 12 steps, towards 0.12 eV/Å. Atoms tagged 0 stayed where the potentials put them, and those tagged 2 moved as one body. A threshold shift is the vacuum step of a blank, which is the same stack with a layer of HfO₂, less this stack's. The learned potential is poor for open 4f shells, so it melted Y in place of Eu, and only the DFT relaxation tells the two apart. There Eu is trivalent, with its 4f electrons held in the core, so their levels are left out of the gap. Our DFT code has no PAW file of Eu, Gd or Yb with 4f in the core, so VASP calculated these cells. The undoped ones are our DFT code's.", "check_against_measurements": "This method missed its check: for six elements, differences between mean shifts were 0.32 V off, where 0.25 was allowed and predicting no change gives 0.44. That supports a large change's direction, and not its size. The other quantities are unchecked. No measured shift was compared for Eu. No measured shift was compared for Rb.", "limits": "There is no silicon channel, gate metal or fixed charge, and the layer was put at the interface by hand. The potentials have no explicit long-range electrostatics. PET-MAD's energies favour large dipoles more than r²SCAN's do, so it probably exaggerates differences between layers. The slab's free faces can set its gap. The melt's height is fixed by an assumed volume for each oxide, which the added thickness mostly repeats.", "note": "This is one small glass. Its step scatters from glass to glass by 0.6 to 1.2 V, depending on the layer, so only the mean of many is a prediction. A state's shares are of its weight inside VASP's PAW spheres, and another division would give other shares.", "zero_of_the_shifts": "The blank only adds HfO₂ to HfO₂, which should shift nothing, yet its vacuum step lies 0.26 ± 0.05 V from that of the stack with no layer, for an unknown cause. So the zero of these shifts is unsure by about that much, and those from the blank were mostly more negative than the measured ones.", "threshold_shift_of_all_cells_V": {"mean": -1.35, "standard_error": 0.097, "cells": 124, "mean_from_the_stack_with_no_layer": -1.085}, "r2SCAN": {"vacuum_step_hafnia_less_silica_eV": 0.045, "slab_gap_eV": 3.63, "highest_filled_state_shares": {"O": 0.9, "Si": 0.0, "Hf": 0.04, "Eu": 0.06, "Rb": 0.0}, "lowest_empty_state_shares": {"O": 0.59, "Si": 0.3, "Hf": 0.02, "Eu": 0.05, "Rb": 0.05}, "threshold_shift_V": -1.689, "largest_force_left_eV_per_angstrom": 0.214, "dopants": {"Eu": {"effective_coordination_number": 5.77, "oxygen_bond_angstrom": 2.358, "share_of_its_oxygens_on_Si": 0.18, "share_of_its_oxygens_on_Hf": 0.86}, "Rb": {"effective_coordination_number": 6.15, "oxygen_bond_angstrom": 3.017, "share_of_its_oxygens_on_Si": 0.68, "share_of_its_oxygens_on_Hf": 0.41}}, "Si_O_Si_bridges": 45, "oxygens_on_one_Si": 6, "O_O_bonds": 0}, "structure_from_the_learned_potentials": {"cell_angstrom": [10.5, 10.5, 29.0], "elements": "O Si Si O O Si Si O O Si O O Si O O O O O Si O O O O O O O O O Si O O Si O O O Si Si O O O Si O O O Si O O Si O O Si Si Si O Si O O O O Si O O Si Si Si O Si Si O O O O O O Hf O Hf Hf O O O O Hf Hf O Hf O O O O O O Hf Hf O O Hf Hf O O Hf O O Hf Hf O O O O Hf Hf O O Hf O O Hf O O O O O Hf O O Hf O Hf O Hf O O O O Hf O O O Hf O O O O Hf Eu O Eu O Eu O O Rb Rb Rb O O O O Rb Eu", "tags": "0111010000010110100011110101010100000000111101111010001110010101110110011122112221212211122212112211221222211112112111221212121112222212112211211111111111111111", "positions_angstrom": [[0.079, 10.281, 7.507], [8.823, 4.412, 12.562], [6.806, 5.67, 10.536], [0.662, 3.47, 9.628], [1.404, 2.57, 7.303], [6.862, 3.224, 8.983], [5.028, 10.358, 6.872], [2.867, 2.865, 5.193], [10.083, 4.404, 7.527], [9.795, 4.608, 5.916], [2.537, 8.238, 8.276], [7.619, 4.771, 11.557], [1.362, 2.436, 5.682], [8.846, 8.28, 11.852], [4.466, 0.184, 10.796], [9.0, 10.304, 5.348], [7.618, 6.963, 9.975], [5.268, 10.115, 8.451], [1.043, 3.939, 8.103], [8.203, 4.44, 5.564], [8.957, 9.155, 9.277], [5.497, 6.18, 11.368], [6.199, 9.699, 14.522], [1.198, 8.918, 10.239], [4.459, 1.349, 6.568], [9.422, 7.929, 14.438], [0.972, 0.906, 5.292], [4.654, 8.133, 9.881], [0.024, 10.211, 5.87], [3.907, 0.588, 14.55], [4.045, 9.175, 6.339], [5.051, 1.69, 11.269], [6.815, 3.069, 7.347], [0.403, 8.743, 5.348], [2.076, 5.134, 7.708], [9.358, 0.05, 8.56], [3.682, 5.298, 7.93], [0.218, 3.483, 5.155], [10.279, 6.094, 5.466], [7.656, 1.917, 5.229], [4.232, 6.764, 10.571], [0.79, 7.797, 12.639], [5.657, 9.846, 17.478], [3.844, 2.623, 11.59], [0.621, 7.326, 6.089], [3.767, 5.61, 9.53], [9.702, 5.814, 12.668], [5.294, 9.604, 9.955], [6.781, 9.431, 10.599], [2.228, 7.192, 5.878], [9.714, 7.427, 12.961], [4.264, 2.882, 6.039], [7.805, 0.562, 6.093], [8.265, 0.832, 7.638], [9.756, 2.73, 10.117], [6.065, 2.201, 9.994], [6.369, 4.759, 9.274], [6.435, 10.212, 6.089], [4.238, 3.925, 7.297], [1.506, 7.626, 11.23], [4.31, 6.599, 7.177], [1.008, 6.596, 10.034], [3.308, 7.849, 6.887], [5.485, 0.614, 14.153], [1.116, 7.848, 8.923], [9.829, 1.111, 9.772], [7.058, 3.302, 5.777], [8.052, 8.448, 10.446], [3.019, 7.145, 11.596], [5.545, 3.432, 5.16], [0.199, 7.421, 7.673], [8.434, 3.222, 9.379], [7.157, 0.936, 19.041], [9.561, 5.419, 18.021], [4.232, 3.797, 22.319], [0.35, 3.8, 23.794], [5.452, 9.063, 19.496], [1.239, 9.314, 19.779], [5.647, 5.552, 21.836], [3.118, 5.547, 22.031], [2.792, 0.296, 23.842], [6.185, 1.743, 15.122], [6.896, 2.046, 23.42], [0.287, 5.537, 19.631], [8.369, 5.547, 22.032], [6.896, 9.046, 23.42], [3.884, 8.169, 16.179], [1.498, 7.187, 19.377], [8.349, 3.96, 13.979], [8.041, 7.296, 23.843], [5.601, 3.8, 23.791], [5.645, 2.05, 21.834], [10.282, 8.606, 16.186], [1.647, 9.045, 23.421], [10.283, 2.904, 15.668], [9.575, 3.764, 20.272], [1.646, 5.546, 23.422], [4.233, 7.297, 22.321], [4.536, 1.708, 17.611], [7.42, 8.746, 19.552], [1.646, 2.046, 23.42], [0.351, 0.3, 23.793], [1.865, 1.597, 17.707], [9.484, 3.797, 22.32], [9.483, 7.299, 22.32], [0.35, 7.302, 23.796], [0.396, 2.051, 21.836], [9.397, 6.977, 20.119], [9.829, 0.155, 20.252], [7.945, 6.762, 18.493], [5.002, 5.619, 19.501], [3.119, 9.046, 22.032], [9.6, 1.967, 18.39], [2.784, 7.301, 17.628], [8.042, 0.296, 23.842], [0.168, 9.599, 18.116], [6.579, 1.228, 17.015], [4.423, 3.66, 20.061], [2.791, 7.294, 23.844], [3.118, 2.049, 22.03], [5.831, 7.292, 18.292], [8.368, 9.048, 22.031], [0.085, 1.366, 16.71], [2.792, 3.796, 23.845], [8.542, 0.412, 16.67], [9.482, 0.298, 22.318], [4.499, 0.345, 20.134], [3.537, 1.932, 19.305], [6.923, 5.129, 19.32], [4.232, 0.298, 22.319], [5.6, 0.301, 23.792], [0.397, 5.552, 21.837], [8.368, 2.048, 22.03], [5.6, 7.3, 23.795], [8.638, 10.102, 18.673], [0.397, 9.05, 21.836], [1.61, 3.757, 19.536], [2.929, 9.171, 18.515], [6.897, 5.546, 23.421], [5.647, 9.05, 21.837], [4.369, 7.405, 20.249], [1.136, 7.272, 16.514], [8.042, 3.796, 23.844], [0.496, 2.166, 19.766], [6.131, 8.119, 16.14], [7.218, 3.103, 17.354], [3.314, 10.407, 16.577], [3.711, 5.579, 17.969], [8.602, 4.36, 16.172], [7.399, 6.189, 16.489], [1.934, 0.706, 20.076], [4.328, 3.88, 15.815], [2.12, 0.432, 12.484], [1.998, 4.344, 12.022], [9.678, 3.191, 11.712], [8.574, 8.381, 17.299], [5.879, 1.2, 12.625], [0.822, 10.255, 15.597], [8.603, 1.008, 13.665], [7.624, 3.013, 19.522]]}, "structure_after_r2SCAN": {"cell_angstrom": [10.5, 10.5, 29.0], "elements": "O Si Si O O Si Si O O Si O O Si O O O O O Si O O O O O O O O O Si O O Si O O O Si Si O O O Si O O O Si O O Si O O Si Si Si O Si O O O O Si O O Si Si Si O Si Si O O O O O O Hf O Hf Hf O O O O Hf Hf O Hf O O O O O O Hf Hf O O Hf Hf O O Hf O O Hf Hf O O O O Hf Hf O O Hf O O Hf O O O O O Hf O O Hf O Hf O Hf O O O O Hf O O O Hf O O O O Hf Eu O Eu O Eu O O Rb Rb Rb O O O O Rb Eu", "tags": "0111010000010110100011110101010100000000111101111010001110010101110110011122112221212211122212112211221222211112112111221212121112222212112211211111111111111111", "positions_angstrom": [[0.079, 10.281, 7.507], [8.838, 4.307, 12.558], [6.854, 5.629, 10.558], [0.691, 3.448, 9.615], [1.404, 2.57, 7.303], [6.915, 3.243, 8.96], [5.028, 10.358, 6.872], [2.867, 2.865, 5.193], [10.083, 4.404, 7.527], [9.795, 4.608, 5.916], [2.537, 8.238, 8.276], [7.584, 4.678, 11.604], [1.362, 2.436, 5.682], [8.922, 8.255, 11.795], [4.543, 0.239, 10.797], [9.0, 10.304, 5.348], [7.704, 6.893, 9.986], [5.268, 10.115, 8.451], [1.043, 3.939, 8.103], [8.203, 4.44, 5.564], [8.972, 9.139, 9.249], [5.554, 6.189, 11.365], [6.747, 9.467, 13.883], [1.22, 8.829, 10.272], [4.459, 1.349, 6.568], [9.488, 7.909, 14.372], [0.972, 0.906, 5.292], [4.591, 8.157, 9.942], [0.024, 10.211, 5.87], [4.409, 0.337, 14.089], [4.045, 9.175, 6.339], [5.219, 1.731, 11.221], [6.815, 3.069, 7.347], [0.403, 8.743, 5.348], [2.076, 5.134, 7.708], [9.358, 0.05, 8.56], [3.682, 5.298, 7.93], [0.218, 3.483, 5.155], [10.279, 6.094, 5.466], [7.656, 1.917, 5.229], [4.259, 6.733, 10.587], [0.819, 7.646, 12.629], [6.317, 9.786, 17.095], [4.092, 2.706, 11.693], [0.621, 7.326, 6.089], [3.826, 5.606, 9.509], [9.655, 5.748, 12.635], [5.298, 9.601, 9.962], [6.795, 9.355, 10.542], [2.228, 7.192, 5.878], [9.727, 7.354, 12.907], [4.264, 2.882, 6.039], [7.805, 0.562, 6.093], [8.265, 0.832, 7.638], [9.794, 2.719, 10.099], [6.094, 2.19, 9.86], [6.418, 4.764, 9.268], [6.435, 10.212, 6.089], [4.238, 3.925, 7.297], [1.537, 7.496, 11.226], [4.31, 6.599, 7.177], [1.026, 6.515, 9.993], [3.308, 7.849, 6.887], [5.99, 0.387, 13.758], [1.131, 7.802, 8.932], [9.838, 1.095, 9.766], [7.058, 3.302, 5.777], [8.083, 8.405, 10.417], [3.032, 7.01, 11.614], [5.545, 3.432, 5.16], [0.199, 7.421, 7.673], [8.486, 3.234, 9.346], [7.847, 0.806, 18.724], [10.351, 5.478, 17.62], [4.98, 3.802, 21.834], [1.098, 3.805, 23.308], [6.114, 9.027, 19.075], [1.988, 9.267, 19.31], [6.395, 5.557, 21.351], [3.865, 5.552, 21.546], [3.54, 0.301, 23.357], [6.702, 1.378, 14.86], [7.643, 2.051, 22.934], [1.033, 5.51, 19.215], [9.117, 5.552, 21.546], [7.644, 9.051, 22.934], [4.642, 8.052, 15.792], [2.229, 7.106, 18.902], [8.458, 3.787, 13.982], [8.789, 7.3, 23.358], [6.348, 3.805, 23.306], [6.392, 2.055, 21.349], [10.888, 8.475, 15.853], [2.394, 9.05, 22.936], [10.976, 2.704, 14.942], [10.241, 3.731, 19.802], [2.394, 5.551, 22.937], [4.981, 7.302, 21.835], [5.152, 1.672, 17.282], [8.068, 8.633, 19.191], [2.394, 2.051, 22.934], [1.098, 0.305, 23.308], [2.432, 1.461, 17.18], [10.231, 3.802, 21.834], [10.23, 7.304, 21.834], [1.098, 7.306, 23.31], [1.143, 2.056, 21.351], [10.169, 6.993, 19.687], [10.48, 0.264, 19.731], [8.647, 6.679, 18.144], [5.716, 5.634, 19.021], [3.866, 9.051, 21.546], [10.33, 2.293, 17.667], [3.479, 7.209, 17.14], [8.79, 0.301, 23.357], [0.817, 9.459, 17.696], [7.187, 1.173, 16.762], [5.242, 3.628, 19.619], [3.539, 7.299, 23.359], [3.866, 2.054, 21.545], [6.544, 7.234, 17.885], [9.116, 9.053, 21.546], [0.704, 1.277, 16.168], [3.54, 3.801, 23.36], [9.15, 0.364, 16.376], [10.23, 0.303, 21.833], [5.16, 0.346, 19.699], [4.135, 1.974, 18.932], [7.639, 5.115, 18.967], [4.979, 0.303, 21.833], [6.348, 0.306, 23.307], [1.145, 5.556, 21.352], [9.116, 2.053, 21.544], [6.347, 7.305, 23.31], [9.269, 9.952, 18.312], [1.144, 9.055, 21.35], [2.369, 3.629, 19.104], [3.644, 9.059, 18.109], [7.645, 5.551, 22.936], [6.395, 9.055, 21.351], [5.052, 7.382, 19.793], [1.834, 7.206, 16.001], [8.79, 3.801, 23.359], [1.076, 2.147, 19.213], [6.963, 8.017, 15.684], [7.674, 3.037, 17.146], [4.043, 10.373, 16.232], [4.421, 5.515, 17.512], [9.336, 4.102, 16.1], [8.098, 5.99, 16.209], [2.576, 0.68, 19.568], [5.66, 4.056, 15.172], [2.295, 0.374, 12.423], [2.054, 4.105, 12.828], [9.708, 3.151, 11.683], [9.184, 8.303, 16.962], [6.302, 1.216, 12.34], [1.226, 10.09, 15.073], [9.069, 0.696, 13.344], [7.951, 2.932, 19.438]]}, "run_times": ["melt and quench of 2 cells with the learned potential PET-MAD, 64 runs (160 atoms): 1,997 to 6,272 s each on 4 vCPUs (AMD EPYC, Intel Xeon).", "r²SCAN relaxation in VASP, 124 runs (160 atoms): 859 to 5,820 s each on 16 vCPUs (AMD EPYC, Intel Xeon).", "HSE06 single point in VASP, 4 runs (160 atoms): 1,174 to 1,704 s each on 16 vCPUs (AMD EPYC).", "r²SCAN relaxation in VASP, with no result as it passed its time limit: 24,004 s on 16 vCPUs (AMD EPYC)."]}